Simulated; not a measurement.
{"formula": "Na2MnTe2", "space_group": "Ibam", "property": "phonon spectrum", "method": {"name": "harmonic phonons by finite displacements in r²SCAN+rVV10", "program": "The DFT code for the forces and phonopy 4.13 for the interpolation, with our own scripts for the force constants and sums", "known_error": "In our tests of r²SCAN on magnetic insulators, mostly with a U, the highest optical frequency at Γ, without any longitudinal shift, was typically 1% from the measured one and at worst 35% (17 crystals), and the entropy, which lacks the spins' part, up to 22% too low (4)."}, "notes": ["The force constants are from frozen waves at 6 distinct wavevectors, on a superlattice that is at least 12 Å across.", "Its magnetic state has less symmetry than its space group, as has any distortion that comes with it, which can split modes, and where it makes two kinds of one named point, the softer is listed.", "The LO–TO splitting is from Born charges and ε∞ found by perturbation theory with PBEsol+U, on the crystal as relaxed in PBEsol+U, with a U of 3.9 eV on Mn, so the longitudinal modes and the highest frequency are less sure than the rest.", "The optical frequencies at Γ are without the shift of the longitudinal modes.", "The sums over the modes are given whether or not the crystal survives to each temperature, and leave out anharmonicity, thermal expansion and the spins' part.", "An instability between the calculated wavevectors could be missed, as could a weak one to a uniform strain.", "The Debye temperature is that of a Debye spectrum with the same mean frequency, and can lie far from the usual one, which rests on the sound waves.", "The dispersion's lines are in the reciprocal axes of the conventional cell, and run from Γ up to the wave that doubles the primitive cell. A point with * is interpolated, which is least sure for the lowest branches, and can make a real mode imaginary. At ζ = 0 the longitudinal modes have their shift for that direction. The moments make some equivalent directions unlike. Each line is only one of those, and its indices don't say which.", "Wavevectors q are in the reciprocal axes of the conventional cell. After ≡ comes the shortest equivalent one.", "The values leave out spin–orbit coupling.", "The remaining notes are on the crystal's structure and ground state.", "Without a U, the gap in r²SCAN+rVV10 of a compound with moments on an open d shell can be several times too narrow.", "r²SCAN+rVV10 can choose the wrong magnetic order, or give one to a crystal that really has none."], "values": {"has_imaginary_modes": false, "highest_frequency_cm-1": 221, "optical_frequencies_at_gamma_cm-1": [54, 62, 68, 69, 72, 72, 83, 102, 111, 115, 122, 122, 128, 128, 131, 136, 137, 141, 144, 149, 153, 174, 179, 182, 205, 212, 213], "highest_longitudinal_frequency_at_gamma_cm-1": 221, "frequencies_at_zone_boundary_cm-1": {"q = (0, 0, 1) ≡ (0, 1, 0)": [23, 26, 33, 53, 61, 64, 66, 69, 73, 86, 103, 107, 119, 119, 125, 127, 128, 129, 139, 141, 142, 145, 149, 167, 173, 179, 181, 210, 213, 216], "q = (1/2, 1/2, 0)": [31, 31, 36, 49, 50, 58, 64, 72, 76, 78, 91, 109, 111, 127, 127, 128, 133, 136, 138, 141, 145, 148, 152, 172, 176, 179, 182, 205, 218, 220], "q = (1/2, 0, 1/2)": [39, 39, 45, 45, 52, 52, 64, 64, 79, 79, 113, 113, 115, 115, 123, 123, 132, 132, 142, 142, 145, 145, 163, 163, 184, 184, 202, 202, 216, 216], "q = (0, 1/2, 1/2)": [40, 40, 52, 52, 60, 60, 70, 71, 82, 82, 109, 109, 116, 116, 122, 122, 130, 130, 142, 142, 144, 145, 150, 150, 182, 182, 201, 201, 212, 212]}, "dispersion_cm-1": {"(ζ, 0, 0)": {"ζ = 0": [0, 0, 0, 54, 62, 69, 69, 72, 72, 83, 102, 111, 115, 122, 128, 128, 128, 131, 136, 137, 141, 149, 153, 174, 175, 179, 182, 205, 212, 221], "ζ = 1/2*": [28, 33, 35, 49, 51, 57, 65, 66, 76, 82, 91, 109, 114, 126, 128, 129, 133, 135, 137, 142, 144, 147, 153, 172, 178, 180, 182, 205, 217, 220], "ζ = 1": [23, 26, 33, 53, 61, 64, 66, 69, 73, 86, 103, 107, 119, 119, 125, 127, 128, 129, 139, 141, 142, 145, 149, 167, 173, 179, 181, 210, 213, 216]}, "(0, ζ, 0)": {"ζ = 0": [0, 0, 0, 54, 62, 68, 69, 72, 72, 83, 102, 111, 115, 122, 128, 128, 128, 131, 136, 137, 141, 144, 153, 171, 174, 179, 182, 212, 213, 217], "ζ = 1/2*": [16, 18, 39, 43, 62, 67, 68, 69, 73, 85, 102, 108, 118, 119, 123, 126, 130, 133, 139, 140, 141, 143, 150, 170, 173, 179, 182, 211, 214, 215], "ζ = 1": [23, 26, 33, 53, 61, 64, 66, 69, 73, 86, 103, 107, 119, 119, 125, 127, 128, 129, 139, 141, 142, 145, 149, 167, 173, 179, 181, 210, 213, 216]}, "(0, 0, ζ)": {"ζ = 0": [0, 0, 0, 54, 62, 68, 69, 72, 72, 83, 102, 111, 122, 122, 128, 128, 131, 136, 136, 137, 141, 144, 149, 153, 174, 182, 205, 205, 212, 213], "ζ = 1/2*": [37, 37, 52, 56, 57, 59, 71, 73, 80, 81, 108, 110, 115, 118, 122, 123, 126, 134, 140, 142, 143, 144, 152, 152, 182, 183, 201, 203, 209, 213], "ζ = 1": [23, 26, 33, 53, 61, 64, 66, 69, 73, 86, 103, 107, 119, 119, 125, 127, 128, 129, 139, 141, 142, 145, 149, 167, 173, 179, 181, 210, 213, 216]}}, "density_of_states": {"bin_width_cm-1": 20, "percent_of_modes": [1, 7, 11, 12, 3, 12, 17, 14, 5, 7, 10, 0]}, "mean_frequency_cm-1": 120, "mean_frequency_by_element_cm-1": {"Na": 130, "Mn": 165, "Te": 88}, "debye_temperature_of_the_mean_frequency_K": 230, "widest_gap_cm-1": 0, "zero_point_energy_meV_per_atom": 22.3, "vibrational_free_energy_meV_per_atom": {"50 K": 21, "100 K": 14, "200 K": -13, "298 K": -51, "600 K": -213, "1000 K": -488}, "vibrational_entropy_J_per_K_mol_atoms": {"50 K": 7.2, "100 K": 17.9, "200 K": 32.8, "298 K": 42.3, "600 K": 59.4, "1000 K": 72.1}, "isochoric_heat_capacity_J_per_K_mol_atoms": {"50 K": 11.2, "100 K": 19.2, "200 K": 23.2, "298 K": 24.1, "600 K": 24.7, "1000 K": 24.9}, "isochoric_specific_heat_at_298_K_J_per_g_K": 0.339, "mean_on_site_force_constant_N_per_m": {"Na": 24, "Mn": 99, "Te": 77}, "rms_displacement_along_one_axis_at_298_K_Å": {"Na": 0.177, "Mn": 0.132, "Te": 0.142}, "rms_displacement_along_one_axis_at_0_K_Å": {"Na": 0.079, "Mn": 0.051, "Te": 0.046}, "rms_displacement_by_axis_at_298_K_Å": {"Na": {"a": 0.182, "b": 0.178, "c": 0.17}, "Mn": {"a": 0.131, "b": 0.144, "c": 0.122}, "Te": {"a": 0.153, "b": 0.146, "c": 0.126}}}, "structure": {"cell": {"a": 7.104, "b": 12.727, "c": 6.343}, "sites": [["Na", "8j", 0.1639, 0.3643, 0], ["Mn", "4a", 0, 0, 0.25], ["Te", "8j", 0.2217, 0.1197, 0]], "relaxed_in": "r²SCAN+rVV10", "starting_structure": "a calculated one from the Alexandria database"}, "ground_state": {"method": "r²SCAN+rVV10", "program": "dft", "energy_above_hull_meV_per_atom": 0, "magnetic_order": "antiferromagnetic"}, "notes_on_the_results": {"notes": ["The zone's boundary is listed only where a wave doubles the cell. The softest mode there has 73% of its kinetic energy on Te, 16% on Mn and 11% on Na, and moves the atoms mostly along a.", "The spectrum has no gap wider than 6 cm⁻¹.", "The forces are those of its calculated antiferromagnetic order at 0 K."]}, "run_times": {"this_property": ["r²SCAN+rVV10 single point, 82 runs (spin-polarised): from 21 s (20 atoms, 64 k-points) to 2.4 min (40 atoms, 32 k-points) on 16 vCPUs, summing to 99 min.", "PBEsol+U single point (20 atoms, 25 k-points, spin-polarised): 23 s on 4 vCPUs (Intel Xeon).", "PBEsol+U single point (20 atoms, 81 k-points, spin-polarised): 30 s on 16 vCPUs (Intel Xeon).", "PBEsol+U relaxation (20 atoms, 25 k-points, spin-polarised, 5 steps): 18 s on 16 vCPUs (AMD EPYC).", "PBEsol+U single point with band energies, 3 runs (20 atoms, 81 k-points, spin-polarised): from 17 s (bands at 30 k-points) to 29 s (bands at 28 k-points) on 16 vCPUs, summing to 72 s.", "PBEsol+U DFPT permittivity and Born charges with their ground state (20 atoms, 30 k-points, further k-points of its own for the field's response, spin-polarised): 67 s on 16 vCPUs (Intel Xeon).", "phonopy, phonon spectrum and thermal properties from given force constants (10 atoms): 4 s on 4 vCPUs (AMD EPYC).", "phonopy, phonon density of states from given force constants (10 atoms): 2 s on 4 vCPUs (Intel Xeon).", "phonopy, phonon dispersion from given force constants (10 atoms): 2 s on 4 vCPUs (Intel Xeon).", "Together these used 27 vCPU-hours."]}}